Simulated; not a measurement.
{"formula": "ZrSnF6", "space_group": "P2/c", "property": "point defect", "of": {"defect": "Al on Zr's site"}, "method": {"name": "r²SCAN+rVV10 supercell at one k-point, searched from several starting structures in PBEsol, relaxed in VASP, given its energies by single points in our DFT code, corrected for its size, and set against HSE06's band edges", "program": "VASP 6.6.1 for the supercells' structures, with our DFT code for their energies, our DFT code for the band edges and the permittivity, and pydefect 0.10.1 for the correction", "known_error": "Twenty-four acceptors' levels were 0.26 eV from measured ones on average, and mostly too deep, and localised holes were up to 0.8 eV too deep; formation energies were 0.5 eV off for Schottky and Frenkel pairs, nearly all in halides, and a like calculation of neutral oxygen vacancies was 0.8 eV off. All those tests but the oxygen vacancies' had VASP's energies for the supercells, and not our DFT code's. The cells weren't relaxed again in our DFT code, which would usually change the energies only slightly. A capture's relaxation and emission peak are more sensitive to that."}, "notes": ["Charges from +3 to −1 were calculated, in a supercell of 96 atoms whose images lie 10.3 Å apart. There, at one mean-value k-point, away from Γ, VASP relaxed 19 defect structures with PBEsol, and then, with r²SCAN+rVV10, the best at each charge that the defect held. A relaxation stops, often at its first step in the second functional, once it is predicted to gain under 4 meV more in the first or 8 meV in the second, and that gain is counted. One that runs out of steps may have up to 50 meV left. The size correction (after Kumagai and Oba) uses a static permittivity of 10 to 26 by axis.", "The remaining notes are on the crystal's structure and ground state.", "The gap of a halide in r²SCAN+rVV10 is typically 25 to 35% too narrow, by our tests."], "caution": "Some of these results are doubtful; see the notes after them.", "values": {"host_band_gap_eV": 5.03, "stable_charges": [3, 1, 0, -1], "further_charges_may_be_stable": true, "transition_levels": [{"charges": "+3/+1", "above_valence_band_eV": 0.94, "below_conduction_band_eV": 4.08}, {"charges": "+1/0", "above_valence_band_eV": null, "below_conduction_band_eV": null}, {"charges": "0/-1", "above_valence_band_eV": 1.61, "below_conduction_band_eV": 3.42, "kind": "hole localised at the defect"}], "formation_energy_with_fermi_level_at_valence_band_top_eV": {"+3": null, "+1": null, "0": 2.5, "-1": 4.12}, "formation_energy_with_fermi_level_in_mid_gap_eV": 1.6, "growth_for_these_energies": {"favours_the_defect": "most", "chemical_potentials_from_elements_at_0_K_eV": {"Al": -5.61, "Zr": -7.08}, "in_equilibrium_with": ["solid ZrF₄ from the Materials Project", "solid AlF₃ from the Materials Project", "solid Sn₃F₈ from the Materials Project"]}, "unpaired_electrons": {"+3": null, "+1": null, "0": 1, "-1": 0}, "capture_of_a_carrier": {"charge_before": 0, "captures": "electron", "zero_phonon_line_eV": 3.42, "relaxation_energy_eV": 1.69, "mean_phonon_energy_meV": 53, "huang_rhys_factor": 31.6, "classical_barrier_to_nonradiative_capture_eV": 0.45, "emission_peak_if_radiative_eV": 1.73, "emission_width_at_300_K_eV": 0.8}}, "structure": {"cell": {"a": 6.614, "b": 5.128, "c": 7.319, "beta": 120.01}, "sites": [["Zr", "2e", 0, 0.02, 0.25], ["Sn", "2f", 0.5, 0.5294, 0.25], ["F", "4g", 0.1074, 0.1955, 0.0262], ["F", "4g", 0.2351, 0.3075, 0.4157], ["F", "4g", 0.3083, 0.1689, 0.8099]], "relaxed_in": "r²SCAN+rVV10", "starting_structure": "a measured one from the Crystallography Open Database"}, "ground_state": {"method": "r²SCAN+rVV10", "program": "our DFT code", "energy_above_hull_meV_per_atom": 0, "magnetic_order": "none"}, "notes_on_the_results": {"notes": ["Aligned by the mean electrostatic potential, HSE06's valence-band top lies 0.45 eV below r²SCAN+rVV10's, and its conduction-band bottom 0.35 eV above r²SCAN+rVV10's, whose gap is 4.23 eV with the supercell's settings. These values leave out spin–orbit coupling, which narrows the ground state's gap by 0.04 eV. Unless it is said below, a deep level stays put while those edges move, so its depth changes by that edge's shift.", "The formation energies and levels are from single points in our DFT code with r²SCAN+rVV10, at the same k-point, on the structures that VASP relaxed: the perfect cell's and the defect's at charges of +3, +2, +1, 0 and −1, and also as the trapped hole distorts it. The elements' energies are our DFT code's too, as the chemical potentials are. The structures, the spins, the orbitals that decide which states count and the relaxation that follows a capture are VASP's. So are r²SCAN's own gap and band edges above, and the energy by which the perfect crystal traps a carrier, which therefore compares only roughly with the energies here.", "The level (+3/+1) is where those two charges cross, but the charge +2 may be stable between them, since its electron might trap itself in so polar a crystal, and no distortion that would trap it was calculated. The charge of +1 may not be stable at all, since the state at a charge of +2 may lie lower. The level (+1/0) isn't settled, since if the localised hole comes out too deep, it comes out too near the valence band. At the level (0/−1) the hole is localised on a single Sn (one with 4 F neighbours). Its energy is taken from the orbital that it empties, in the distorted cell with that orbital filled, since r²SCAN would spread it out, and moves with the valence-band top from r²SCAN to HSE06.", "At a charge of −1, it has 6 F at 1.80 to 1.92 Å, where Zr had 8 F at 2.04 to 2.27 Å (of which 2 F are now 2.96 to 3.13 Å away), and lies 0.5 Å off the site. At a charge of +1, it has 6 F at 1.79 to 1.85 Å, where Zr had 8 F at 2.04 to 2.27 Å (of which 2 F are now 3.12 to 3.16 Å away), and one F atom has moved 1.9 Å off its site. At a charge of +3, it has 6 F at 1.78 to 1.95 Å, where Zr had 8 F at 2.04 to 2.27 Å (of which 2 F are now 3.20 to 3.41 Å away), and lies 0.5 Å off the site, and 2 F atoms have moved 1.6 to 1.7 Å off their sites. At a charge of 0 the defect has the localised hole. 55% of its orbital is on one Sn, with 19% in all on two F nearby. The Sn's 4 bonds to F, of 2.20 to 2.41 Å, shorten by between 0.15 and 0.29 Å.", "At a charge of 0 the defect can capture an electron from the conduction-band bottom, which frees 3.42 eV. The atoms then move, by 4.1 amu^½ Å in mass-weighted distance, and give 1.69 eV to phonons, so the emission peaks at 1.73 eV. Of that relaxation, 0.44 eV is the correction for the cell's size, mostly for the ions' polarisation beyond it. The motion and its forces are only those within the cell. By the forces that set off that motion, the phonons' mean energy is 53 meV, and so the Huang–Rhys factor is 32. That makes the band 0.71 eV wide at half its height in the cold, and 0.80 eV at 300 K. The two states' parabolas cross 0.45 eV up, which is the classical barrier to capture without light. Any error in HSE06's gap passes into these energies. Stiff modes rule the phonons' mean energy, so the Huang–Rhys factor is a lower bound. The electron is taken from its band's edge, though by this method it first traps itself in this crystal, by 1.06 eV, which would lower the zero-phonon line by as much. In our tests in GaN, this method's emission peaks were 0.15 to 0.9 eV too low.", "At a charge of +3 at least one starting structure didn't settle, or rearranged the whole cell, and is left out.", "Where this defect's charge is +3 or +1, an atom has left its site, or a carrier lies some way off, so the defect has no clear centre. The size correction's point charge is then put at whichever of several places, among the defect's parts, makes the correction largest. One point charge describes so extended a defect only roughly, so those energies and their levels are less sure.", "A state at a charge of +2 isn't counted, since this method can't put a further, loosely held hole on the same footing as the trapped first one.", "By this method a hole also traps itself in the perfect crystal, by 1.16 eV, so no more than the rest of its depth binds it to the defect.", "F₂ is taken as no richer than at 1000 K and 1 bar, and all else is at 0 K. With the Fermi level near enough to the valence-band top, or less than 0.91 eV below the conduction-band bottom, its energy may be below zero, and if so it would form until it had pushed the Fermi level back.", "By this method, the last hole at a charge of +3 is bound hardly more deeply, if at all, than one that traps itself in the perfect crystal, which gains 1.16 eV with its self-interaction avoided. So it may belong or pass to the host, and that charge may not be stable. The charge 0 came out stable by no more than this method's error, so it may not be stable at all. This Al has no valence electron left to give once the defect's charge is −1, so at +1 and +3 the further holes are on the host's atoms. Only the nearest neighbours are listed, so longer bonds may be left out. HSE06 often makes so wide a gap too narrow, by a few tenths of an eV or, in the widest, by over 2 eV, so levels may lie further from one edge or both than is given, and one just inside the true gap may be missed. The edges' error also passes into the formation energies of charged states, and of those with a shallow or localised carrier.", "At a charge of +2 another of the defect's structures may be lower than the one that was picked from the search in PBEsol, so that state's energy may be some tenths of an eV too high.", "At one or more charges, the potentials at the distant atoms, on which the correction for the supercell's size is aligned, disagree among themselves. So that correction is unusually uncertain there, and the values that it's likeliest to spoil aren't given.", "With two or more holes, this defect may have a lower structure than the search found, since the atoms around it can then bond or move in more ways than were tried. So the values that this is likeliest to change aren't given, and the others are for the structures that were found.", "The remaining notes are on the crystal's structure and ground state.", "Only estimates put some other structures of this formula higher, so one may still be lower. They rest partly on a stored DFT result in our DFT code's r²SCAN, shifted by a fit to the scale of our DFT code's r²SCAN+rVV10, and partly on a structure that a learned potential relaxed, and DFT didn't."]}, "run_times": {"this_property": ["Our DFT code, r²SCAN single point (16 atoms, 48 k-points): 8 s on 4 vCPUs (AMD EPYC).", "Our DFT code, r²SCAN single point (16 atoms, 180 k-points): 6 s on 16 vCPUs (AMD EPYC).", "Our DFT code, r²SCAN single point with band energies (16 atoms, 48 k-points, bands at 103 k-points): 12 s on 16 vCPUs (Intel Xeon).", "Our DFT code, r²SCAN single point with band energies, 2 runs (16 atoms, 48 k-points): 11 s (bands at 18 k-points) and 12 s (bands at 33 k-points) on 4 vCPUs (AMD EPYC).", "Our DFT code, HSE06 single point with band energies (16 atoms, 30 k-points, bands at 2 k-points): 53 s on 16 vCPUs (AMD EPYC).", "Our DFT code, r²SCAN single point with band energies (16 atoms, 96 k-points, bands at 4 k-points): 9 s on 4 vCPUs (AMD EPYC).", "Our DFT code, r²SCAN DFPT Γ-point phonons, permittivity and Born charges with their ground state (16 atoms, 48 k-points, further k-points of its own for the field's response): 30 s on 16 vCPUs (AMD EPYC).", "pydefect, finite-size charge corrections, 35 runs: 2 to 4 s each on 4 vCPUs, summing to 84 s.", "Our DFT code, r²SCAN+rVV10 single point, 7 runs (96 atoms, 1 k-point): from 78 s to 2.5 min (spin-polarised) on 4 vCPUs (Intel Xeon), summing to 13 min.", "Our DFT code, r²SCAN+rVV10 single point with band energies, 2 runs (16 atoms, 96 k-points): 13 s (bands at 16 k-points) and 24 s (bands at 4 k-points) on 4 vCPUs (Intel Xeon).", "Its runs, timed or not, include those on the perfect crystal, and any on an element, but not those behind its hull of competing phases."]}}